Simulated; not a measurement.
{"fragment": "Al(N(CH3)2)", "formula": "AlC2H6N", "face": "Mo(321)", "about": "Part of a network of reactions for the thermal atomic layer deposition of Mo on itself. The slab was cut from the crystal at rev-vdW-DF2's lattice (a = 3.149 Å), and is 8.2 Å thick, with its lowest 45% of atoms held. It has narrow (110) terraces, between close-packed steps. In rev-vdW-DF2's tests of this slab with Cl, CO and an adatom, a finer k-mesh than the energies' moved an energy of adsorption by up to 0.02 eV (0.9%), a wider cell (where the site was the same) by 0.010 eV (0.5%), and more held layers by 0.007 eV (0.4%), where the percentages are of those energies' mean size.", "method": "Plane-wave PAW DFT. rev-vdW-DF2 made the structures and vibrations, from starts that learned potentials proposed, and r²SCAN+rVV10, optB88-vdW and RPBE are single points on those structures. optB88-vdW is close kin to rev-vdW-DF2, so their agreement shows little, and RPBE has no dispersion, so it binds large fragments too weakly. A star marks what is adsorbed. Each fragment is alone in its cell on a clean face, where a film that grows is crowded and rough. Energies are electronic, with no zero-point energy unless they say so. The slab is Mo66, with its lowest 30 atoms held, in a cell of 1.11 nm² by 25 Å, with a dipole correction. Its k-mesh is 2×2 shifted for structures and 3×3 for energies, which are extrapolated from a Gaussian smearing of 0.2 eV. Each energy had a search for lower electronic states. rev-vdW-DF2's also tested for a magnet, and the other methods have spin only where it found one. Free molecules and solids were relaxed in rev-vdW-DF2 too, in cells and meshes of their own, and each method has one cutoff for them and the slab. Atoms count as bonded within 1.22 times the sum of their covalent radii plus 0.1 Å, and hollows of different stacking aren't told apart. Wavenumbers are with the slab held still, so by the reduced mass the stretch of a bond to one of its atoms is too low, by up to about half where that atom is much the lighter.", "search": "The learned potential PET-MAD relaxed 112 starts, which were made by docking it at random sites. It then tried 64 changes to the lowest. Another learned potential relaxed 144 more starts. DFT relaxed 2 of the proposed structures.", "known_errors": ["Against 9 binding energies of H, O and small molecules on Ru, Rh and Ir, derived from measurements, the mean absolute error was 0.33 eV (29% of the mean size) in rev-vdW-DF2, 0.49 (43%) in r²SCAN+rVV10, 0.33 (29%) in optB88-vdW and 0.29 (25%) in RPBE. In rev-vdW-DF2, all of them were too strong. RPBE's error is mostly that of NH₃ and two alkanes, which it binds too weakly or not at all. In rev-vdW-DF2, 7 differences between them of over 0.2 eV (0.61 on average) were 25% off, and 100% had the right sign. So rev-vdW-DF2 missed our pass mark (0.2 eV and 25%, with differences under 50% off and 85% right in sign). Trends between faces are barely tested. No measured case had a halogen, a precursor or a large ligand, or was on Mo or a compound.", "In all 26 whole reactions that were checked against tabulated enthalpies (of metal halides, carbonyls and RuO₄), all four methods put the way from the gaseous precursor to the film too far uphill, by a mean 1.6 to 1.9 eV a molecule (47% to 57% of the mean size). Their spread doesn't show this error, and how it's shared among the steps is unknown.", "A random 75 early fragments were searched again, about three times as hard and from another seed. In rev-vdW-DF2 that found a state over 0.1 eV lower (3% of a mean formation energy) in 6 of them, by at most 0.8 eV. The larger ones among them had had about 50 to 65 starts on PET-MAD, where later ones have 112."], "first_starts_that_became_something_else_on_PET-MAD": {"Al* + N(CH3)2*": 1}, "formation_energy_eV": {"reaction": "Al(solid) + 2 CH4(g) + NH3(g) → Al(N(CH3)2)* + 2.5 H2(g)", "rev-vdW-DF2": -0.79, "r²SCAN+rVV10": -0.74, "optB88-vdW": -0.88, "RPBE": 0.44, "range": "1.32 eV, 185% of their mean size (0.14 eV without RPBE)", "signs": "differ, but only by RPBE's"}, "in_rev-vdW-DF2": {"bonded": "Al to 6 Mo; N to 1 Mo", "bonds_to_the_slab_Å": {"Al1–Mo(s)": [2.62, 2.62, 2.76, 2.93, 3.04, 3.25], "N6–Mo(s)": [2.29]}, "own_bonds_Å": {"Al1–N6": 1.93, "C2–N6": 1.47, "N6–C7": 1.48}, "bader_charge_e": 0.29, "bader_charges_e": {"Al1": 1.04, "C2": 0.31, "N6": -1.34, "C7": 0.29}, "work_function_eV": {"clean": 4.45, "with_it": 3.88}, "d_band_centre_of_the_bonded_atoms_when_clean_eV": -0.2, "largest_move_of_a_slab_atom_Å": 0.14, "wavenumbers_cm-1": "57 104 111 168 190 229 240 250 267 341 406 528 894 1014 1071 1098 1122 1199 1378 1399 1404 1432 1434 1447 2854 2877 2913 2927 2953 2975", "poses_and_their_eV_above_it_on_the_structures_mesh": [["Al to 6 Mo; N to 1 Mo", 0.0], ["Al to 6 Mo; N to 1 Mo", 0.22]], "structure_Å": "Al1 0.00 0.00 0.84; C2 -1.63 -1.19 3.00; H3 -2.06 -2.15 3.32; H4 -1.31 -0.63 3.90; H5 -2.43 -0.60 2.51; N6 -0.49 -1.40 2.08; C7 0.60 -2.07 2.81; H8 0.29 -3.08 3.13; H9 1.49 -2.16 2.16; H10 0.89 -1.49 3.70; Mo(s) -1.09 0.23 -1.52; Mo(s) 0.94 -1.65 -1.39; Mo(s) -0.11 2.63 -0.67; Mo(s) 1.94 0.78 -0.73; Mo(s) -1.01 -2.46 0.12; Mo(s) -3.09 -0.54 -0.03"}, "run_times": ["a search for a fragment's poses with the learned potential PET-MAD (76 atoms): 378 s on 16 vCPUs (AMD EPYC).", "relaxations with a learned potential, and not DFT (76 atoms): 35 s on one shared H100.", "rev-vdW-DF2 relaxation of a slab, 3 runs (66 to 76 atoms): 29 to 287 s each on 16 vCPUs (AMD EPYC, Intel Xeon).", "rev-vdW-DF2 single point on a slab, with a search for lower electronic states, 3 runs (66 to 76 atoms): 16 to 348 s each on 16 vCPUs (AMD EPYC).", "r²SCAN+rVV10 single point on a slab, with a search for lower electronic states, 2 runs (66 to 76 atoms): 117 to 961 s each on 16 vCPUs (AMD EPYC, Intel Xeon).", "optB88-vdW single point on a slab, with a search for lower electronic states, 2 runs (66 to 76 atoms): 36 to 74 s each on 16 vCPUs (AMD EPYC, Intel Xeon).", "RPBE single point on a slab, with a search for lower electronic states, 2 runs (66 to 76 atoms): 34 to 48 s each on 16 vCPUs (AMD EPYC).", "rev-vdW-DF2 force constants of an adsorbate by finite differences in the DFT code, 2 runs (76 atoms): 509 to 595 s each on 16 vCPUs (AMD EPYC)."]}